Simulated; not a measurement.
{"formula": "NaBa4B10O18ClF2", "space_group": "P2_1/c", "property": "effective masses", "method": {"name": "r²SCAN without spin–orbit coupling or phonons, as the bare bands' conductivity masses, averaged over each edge's carriers at 300 K", "program": "The DFT code and BoltzTraP2 26.3.1", "known_error": "We have no test on bands as narrow as its holes', whose masses depend strongly on the functional, and whose real carriers often hop as small polarons, while in our tests the electrons' masses of 12 semiconductors were 8% off HSE06's."}, "notes": ["A carrier's mass is the harmonic mean over directions.", "The distance to the next band is the least at one k-point, among the states within 0.1 eV of the edge.", "The remaining notes are on the crystal's structure and ground state.", "The gap in r²SCAN is typically 20 to 30% too narrow, by our tests."], "structure": {"cell": {"a": 6.74, "b": 11.453, "c": 13.118, "beta": 118.99}, "sites": [["Na", "2a", 0, 0, 0], ["Ba", "4e", 0.3023, 0.0319, 0.8034], ["Ba", "4e", 0.3595, 0.2049, 0.5309], ["B", "4e", 0.053, 0.2012, 0.1947], ["B", "4e", 0.1607, 0.7188, 0.6993], ["B", "4e", 0.2172, 0.7274, 0.5263], ["B", "4e", 0.2556, 0.0088, 0.2562], ["B", "4e", 0.4821, 0.191, 0.2877], ["O", "4e", 0.0404, 0.2487, 0.2943], ["O", "4e", 0.0549, 0.0678, 0.196], ["O", "4e", 0.0775, 0.6996, 0.5709], ["O", "4e", 0.1531, 0.7327, 0.4117], ["O", "4e", 0.2644, 0.24, 0.1989], ["O", "4e", 0.2698, 0.6091, 0.764], ["O", "4e", 0.3429, 0.695, 0.2472], ["O", "4e", 0.4455, 0.7432, 0.6023], ["O", "4e", 0.4566, 0.0672, 0.3111], ["Cl", "2c", 0, 0, 0.5], ["F", "4e", 0.3392, 0.0596, 0.0224]], "relaxed_in": "r²SCAN", "starting_structure": "a measured one from the Crystallography Open Database"}, "values": {"electron_mass_mₑ": 0.84, "electron_masses_by_direction_mₑ": {"at 16° from a": 0.77, "along b": 0.85, "at 16° from the normal to the ab plane": 0.9}, "electron_density_of_states_mass_mₑ": 0.8, "effective_density_of_conduction_states_at_300_K_per_cm3": 1.8e+19, "conduction_bottom_at": "Γ", "distance_to_the_next_conduction_band_eV": 0.28, "hole_mass_mₑ": 5.9, "hole_masses_by_direction_mₑ": {"at 6° from a": 3.1, "along b": 8.0, "at 6° from the normal to the ab plane": 18}, "hole_density_of_states_mass_mₑ": 6.2, "effective_density_of_valence_states_at_300_K_per_cm3": 3.9e+20, "valence_top_at": "Γ", "distance_to_the_next_valence_band_eV": 0.0}, "ground_state": {"method": "r²SCAN", "program": "dft", "energy_above_hull_meV_per_atom": 0, "magnetic_order": "none"}, "run_times": {"this_property": ["r²SCAN single point with band energies, 6 runs (72 atoms, 12 k-points): from 19 s (bands at 12 k-points) to 3.0 min (bands at 241 k-points) on 16 vCPUs (AMD EPYC), summing to 10 min.", "BoltzTraP2, band interpolation and Boltzmann transport (72 atoms, 9 bands, 400 irreducible k-points): 9 s on 4 vCPUs (AMD EPYC).", "Together these used 2.8 vCPU-hours."]}}